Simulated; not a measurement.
{"fragment": "CH3OH", "formula": "CH4O", "covered_by": "tmm*, 3 in the cell, or 2.9 a nm²", "abbreviations": {"tmm": "trimethylenemethane, C4H6"}, "face": "Ru(0001)", "about": "Part of a network of reactions for the thermal atomic layer deposition of Ru on itself. The slab was cut from the crystal at rev-vdW-DF2's lattice (a = 2.711, c = 4.276 Å), and is 6.4 Å thick, with its lowest 50% of atoms held. In rev-vdW-DF2's tests of this slab with Cl, CO and an adatom, a finer k-mesh than the energies' moved an energy of adsorption by up to 0.01 eV (0.5%), a wider cell (where the site was the same) by 0.01 eV (0.6%), and more held layers by 0.07 eV (3.3%), where the percentages are of those energies' mean size.", "method": "Plane-wave PAW DFT in our DFT code. rev-vdW-DF2 made the structures and vibrations, from starts that learned potentials proposed, and r²SCAN+rVV10, optB88-vdW and RPBE are single points on those structures. optB88-vdW is close kin to rev-vdW-DF2, so their agreement shows little. RPBE has no dispersion, so it binds large fragments too weakly, to the slab and to each other. A star marks what is adsorbed. Energies are electronic, with no zero-point energy unless they say so. PET-MAD ran with D3 dispersion. The slab is Ru64, with its lowest 32 atoms held, in a cell of 1.02 nm² by 25 Å, with a dipole correction. Its k-mesh is 2×2 shifted for structures and 3×3 shifted for energies, which are extrapolated from a Gaussian smearing of 0.2 eV. Each energy had a search for lower electronic states. rev-vdW-DF2's also tested for a magnet, and the other methods have spin only where it found one. In a bond or a structure the slab's atoms are marked (s) and the layer's (l), and z is from the slab's highest atom under the layer alone. Atoms count as bonded within 1.22 times the sum of their covalent radii plus 0.1 Å, and hollows of different stacking aren't told apart. Wavenumbers are with the slab held still, so by the reduced mass the stretch of a bond to one of its atoms is too low, by up to about half where that atom is much the lighter. The layer is held still too, so the stretch of a heavy atom's bond to one of its light atoms can be several times too low. The layer's copies are spectators, and whatever the equation names is added to them. Every structure has that same count, which stay whole on the slab but are arranged anew, and its energy is taken against the layer alone, as its own search arranged it, which needn't be the lowest way. What is added can squeeze the spectators into the rest of a small cell, which can cost more than on a wide face at this coverage. Only a metal atom that is added, bare or in a complex, may bond to spectators, and not if one of its ligands is their like. Any other bond to one counts as another species, and so as another step. Whether such a layer would form, or last at a process's temperature, isn't tested here.", "the_layer_alone_in_rev-vdW-DF2": {"copies_by_their_bonds": {"C to 1 Ru (×3)": 2, "C to 1 Ru (×4)": 1}}, "known_errors": ["Against 9 binding energies of H, O and small molecules on Ru, Rh and Ir, derived from measurements, the mean absolute error was 0.33 eV (29% of the mean size) in rev-vdW-DF2, 0.49 (43%) in r²SCAN+rVV10, 0.33 (29%) in optB88-vdW and 0.29 (25%) in RPBE. In rev-vdW-DF2, all of them were too strong. RPBE's error is mostly that of NH₃ and two alkanes, which it binds too weakly or not at all. In rev-vdW-DF2, 7 differences between them of over 0.2 eV (0.61 on average) were 25% off, and 100% had the right sign. So rev-vdW-DF2 missed our pass mark (0.2 eV and 25%, with differences under 50% off and 85% right in sign). Trends between faces are barely tested. No measured case had a halogen, a precursor or a large ligand, or was on Mo or a compound.", "That check is of clean faces. Among spectators only two values were checked, water's binding among O on Ru and CO's barrier to burning among O on Rh (with 0.44 of a layer, against the measured 0.5), and the mean absolute error was 0.18 eV (20% of the mean size) in rev-vdW-DF2, 0.33 (37%) in r²SCAN+rVV10, 0.18 (21%) in optB88-vdW and 0.27 (30%) in RPBE. These are too few for a pass.", "A lower arrangement may exist. A fragment that is no step's reactant has seldom had such a start.", "Of 161 random states and tops on covered faces, a search twice as long from another seed found one lower by over 0.1 eV for 29 (18%), by 1.12 eV at most, and only a higher one for 25. It found one for 1 of the 2 that had none.", "In 14 random cases with no spin in the narrower cells, VASP's r²SCAN+rVV10 gave the saddles' heights over their two ends within 0.008 eV of this program's on average (1.0% of their mean size), and 0.04 eV at worst."], "search": "The learned potential PET-MAD relaxed 72 starts, and then 32 changes to the lowest. Some were set aside, as two spectators came within bonding distance (1 start). Another learned potential relaxed the lowest again. DFT relaxed 5 of the proposed structures.", "reaction": "CH3OH(g) → CH3OH*", "its_energy_eV": {"covered": {"rev-vdW-DF2": -0.26, "r²SCAN+rVV10": -0.31, "optB88-vdW": -0.33, "RPBE": 0.05, "range": "0.38 eV, 160% of their mean size (0.07 eV without RPBE)", "signs": "differ, but only by RPBE's"}, "clean": {"rev-vdW-DF2": -0.76, "r²SCAN+rVV10": -0.92, "optB88-vdW": -0.78, "RPBE": -0.12}}, "rise_from_the_clean_face_eV": {"rev-vdW-DF2": 0.5, "r²SCAN+rVV10": 0.61, "optB88-vdW": 0.45, "RPBE": 0.18, "range": "0.43 eV, 99% of their mean size (0.16 eV without RPBE)", "signs": "agree"}, "in_rev-vdW-DF2": {"bonded": "it lies clear of the slab", "bonded_on_the_clean_face": "O to 1 Ru", "bonds_to_the_slab_Å": "none, and the nearest contact is 4.42 Å", "own_bonds_Å": {"C1–H2": 1.1, "C1–H3": 1.1, "C1–H4": 1.1, "C1–O5": 1.43, "O5–H6": 0.97}, "bader_charge_e": -0.01, "bader_charges_e": {"C1": 0.5, "H2": 0.03, "H3": -0.0, "H4": -0.0, "O5": -1.06, "H6": 0.54}, "work_function_eV": {"the_layer_alone": 4.04, "with_it": 3.64}, "wavenumbers_cm-1": "42 52 70 75 81 121 319 1002 1050 1134 1324 1427 1443 1458 2908 2958 3026 3676", "to_the_nearest_spectators_Å": ["O5–H(l) 2.49", "O5–H(l) 2.54", "H4–H(l) 3.13"], "structure_Å": "C1 0.00 0.00 5.30; H2 0.72 -0.79 5.03; H3 -0.37 -0.19 6.32; H4 0.52 0.97 5.27; O5 -1.06 -0.06 4.34; H6 -1.70 0.63 4.54; H(l) -0.35 -1.70 2.60; H(l) -2.80 -0.40 2.53; H(l) 0.36 2.52 2.56"}, "notes": ["CH3OH* is bound differently on the clean face (O to 1 Ru), so the two faces' values are of unlike states."], "run_times": ["a search for a fragment's layers with the learned potential PET-MAD (124 atoms): 1,843 s on 16 vCPUs (AMD EPYC).", "anneals by molecular dynamics, and relaxations with a learned potential, and not DFT (94 atoms): 102 s on one shared H100.", "relaxations with a learned potential, and not DFT, 2 runs (94 to 100 atoms): 1 to 7 s each on one shared H100.", "rev-vdW-DF2 relaxation of a slab in our DFT code, 9 runs (94 to 100 atoms): 94 to 550 s each on 16 vCPUs (AMD EPYC, Intel Xeon).", "rev-vdW-DF2 single point on a slab in our DFT code, with a search for lower electronic states, 3 runs (94 to 100 atoms): 31 to 508 s each on 16 vCPUs (AMD EPYC, Intel Xeon).", "a search for a fragment's poses with the learned potential PET-MAD (70 atoms): 134 s on 16 vCPUs (AMD EPYC).", "a search for a fragment's poses among spectators with the learned potential PET-MAD (100 atoms): 346 s on 16 vCPUs (Intel Xeon).", "r²SCAN+rVV10 single point on a slab in our DFT code, with a search for lower electronic states, 2 runs (94 to 100 atoms): 135 to 346 s each on 16 vCPUs (AMD EPYC, Intel Xeon).", "optB88-vdW single point on a slab in our DFT code, with a search for lower electronic states, 2 runs (94 to 100 atoms): 70 to 159 s each on 16 vCPUs (AMD EPYC, Intel Xeon).", "RPBE single point on a slab in our DFT code, with a search for lower electronic states, 2 runs (94 to 100 atoms): 39 to 95 s each on 16 vCPUs (AMD EPYC, Intel Xeon).", "rev-vdW-DF2 force constants of an adsorbate by finite differences in our DFT code (100 atoms): 592 s on 16 vCPUs (AMD EPYC)."]}